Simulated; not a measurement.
{"material": "amorphous Ta₈₄Ba₁₆ oxide", "nominal_atomic_percent": {"Ba": 4.91, "O": 69.33, "Ta": 25.77}, "how_its_cells_were_made": "The learned potential PET-MAD-S 1.6 cooled 6 melts of about 101 atoms (starting temperature 4300 to 4500 K) at 94 to 99 K/ps, with its pressure corrected to DFT's, to 45% of their starting temperature, and then to 300 K in a few ps. VASP, in r²SCAN+rVV10 without spin, then relaxed each glass's atoms and volume at 0 K. Springs kept the hot anions from pairing. So fast a quench leaves more disorder than a real glass has, and the composition may really crystallise or unmix.", "cell": "Number 4 of 6. One cell's values scatter about the glass's.", "atoms_in_the_cell": {"Ba": 5, "O": 70, "Ta": 26}, "structure": {"method": "A learned potential's quench, last relaxed in r²SCAN+rVV10 by our DFT code.", "cubic_cell_side_angstrom": 11.588, "positions_angstrom": {"Ba": [[6.89, 10.64, 3.37], [8.98, 10.76, 10.91], [3.38, 3.53, 5.72], [0.95, 9.27, 5.17], [2.1, 3.14, 10.14]], "O": [[7.42, 4.99, 2.59], [8.21, 7.63, 3.36], [11.14, 7.35, 3.25], [9.06, 6.48, 9.61], [1.16, 1.75, 5.66], [3.68, 2.33, 3.35], [5.84, 7.79, 7.08], [3.46, 4.9, 11.52], [3.0, 9.37, 3.0], [2.39, 5.28, 8.76], [5.28, 5.87, 9.57], [10.06, 5.64, 1.5], [10.24, 8.32, 5.71], [2.96, 10.57, 6.48], [0.11, 3.35, 8.18], [4.29, 5.71, 6.83], [1.74, 1.12, 8.23], [9.12, 10.24, 2.16], [7.92, 7.1, 0.72], [0.34, 1.49, 3.23], [10.45, 0.75, 1.17], [0.3, 10.11, 2.58], [5.04, 10.48, 7.87], [0.98, 10.2, 11.46], [10.48, 0.3, 7.29], [3.36, 7.49, 10.72], [10.4, 2.68, 5.99], [9.96, 9.19, 9.03], [5.6, 6.52, 4.29], [1.49, 3.71, 3.32], [0.86, 4.33, 5.76], [10.11, 3.46, 3.3], [4.43, 1.64, 7.65], [0.63, 2.67, 0.71], [8.17, 10.38, 5.64], [10.8, 11.08, 4.73], [7.99, 6.58, 5.76], [3.28, 7.93, 5.39], [7.4, 4.8, 11.08], [3.4, 6.7, 2.68], [5.72, 8.38, 2.48], [11.21, 6.45, 7.82], [6.4, 9.8, 11.22], [10.32, 5.46, 5.28], [5.29, 6.29, 0.91], [1.31, 5.63, 1.16], [8.07, 3.61, 4.84], [4.18, 0.44, 9.86], [8.98, 0.92, 3.8], [3.34, 8.15, 8.02], [5.62, 3.54, 1.04], [3.53, 10.03, 0.18], [10.07, 1.56, 10.27], [7.12, 2.65, 8.42], [10.62, 7.38, 11.37], [6.36, 4.38, 6.55], [10.2, 4.26, 10.96], [7.94, 1.44, 6.36], [5.3, 0.28, 1.46], [2.45, 10.3, 9.14], [9.22, 4.39, 7.55], [3.32, 2.29, 0.83], [8.65, 2.72, 1.17], [1.66, 8.06, 0.94], [0.9, 7.95, 9.63], [4.9, 3.26, 10.06], [6.52, 0.8, 10.53], [2.26, 0.32, 2.02], [5.19, 9.44, 4.93], [6.57, 2.13, 3.08]], "Ta": [[9.6, 7.08, 4.65], [4.94, 2.11, 1.98], [11.01, 4.8, 6.98], [1.85, 2.24, 2.13], [5.5, 4.87, 11.19], [9.25, 0.18, 5.7], [6.91, 6.87, 2.23], [6.2, 6.24, 6.04], [4.2, 8.1, 3.75], [2.15, 9.05, 10.46], [9.04, 5.72, 11.32], [8.14, 3.28, 2.98], [0.18, 1.67, 7.24], [10.63, 7.59, 9.33], [3.07, 6.5, 0.81], [11.58, 3.04, 4.38], [3.78, 6.37, 8.5], [4.47, 9.12, 6.69], [5.16, 11.05, 11.32], [11.48, 6.82, 1.47], [10.35, 11.4, 2.81], [3.35, 11.58, 8.03], [5.66, 1.85, 9.19], [7.94, 3.3, 6.71], [10.29, 2.46, 0.19], [1.89, 10.16, 1.6]]}}, "density": {"method": "The volume that VASP's r²SCAN+rVV10 gave after the learned potential's quench.", "known_error": "It was 4% from the measured density (root mean square) in 45 oxide glasses and dense films.", "g_per_cm3": 6.95}, "thermal_conductivity": {"method": "Calculated by the harmonic theory of Allen and Feldman, in r²SCAN+rVV10 without spin, by our plane-wave PAW DFT code. That relaxed the cell's atoms again at its volume, to 0.003 eV/Å, and found its force constants by perturbation theory, at 500 eV and Γ. They were interpolated to 4×4×4 wavevectors, with the long-ranged forces of the Born charges. A mode's diffusivity sums its couplings to the others by the heat flux, and we gave that sum's delta function a Gaussian's standard deviation of 1 meV, which is four spacings of the lower half of the modes. The modes have Bose–Einstein statistics, and the structure is frozen at every temperature. Anharmonicity, the long free paths of sound waves, any electrons' heat and a film's interfaces are left out.", "known_error": "It usually reads low, and it failed its check on films. For about 55 bulk oxide glasses at room temperature, it gave a median 0.8 of the measured value, and 0.65 to 1.1 for eight in ten. About a quarter of those were measured as diffusivities, which we multiplied by our own heat capacities. For 19 oxide and nitride films the median was 0.8 too, but that range was 0.5 to 1.6, and it predicted the changes between one laboratory's films no better than assuming none. In–Zn and In–Ga–Zn oxides read 0.45 to 0.75, and no oxide of Hf or Zr could be checked. Other temperatures are nearly unchecked, and the cold values can be much lower still, as Si₃N₄'s was at 100 K.", "cautions": ["Some of these results are doubtful; see the notes after them."], "at_300_k_w_per_m_k": 0.521, "along_x_y_and_z_at_300_k_w_per_m_k": [0.586, 0.492, 0.485], "by_temperature_w_per_m_k": {"100 K": 0.287, "150 K": 0.375, "200 K": 0.439, "250 K": 0.486, "300 K": 0.521, "400 K": 0.566, "500 K": 0.593, "600 K": 0.609}, "notes_on_the_results": {"cautions": ["In this cell, some interpolated modes away from Γ are imaginary, and are left out."]}}, "dielectric_response": {"method": "Perturbation theory in r²SCAN+rVV10 by our DFT code, on a shifted 2×2×2 mesh, with the ions' part from the harmonic modes at Γ. One soft mode can dominate that part in a cell.", "known_error": "These weren't themselves checked against measurements. In 356 oxide cells both constants were a median 2% above those of a method in VASP, whose static constant erred by about 25% against measured oxides. That one was 1.6 to 1.8 times too high for five of nine films with much La or Zr, and only 0.4 to 0.6 of the four highest measured constants, those of Nb₂O₅, SrTa₂O₆, LaLuO₃ and a bismuth borate.", "electronic_dielectric_constant": 3.8, "static_dielectric_constant": 15.9, "mean_born_charges_e": {"Ba": 2.87, "O": -2.32, "Ta": 5.7}}, "run_times": ["r²SCAN+rVV10 relaxation, perturbation theory with a field and Allen–Feldman sums in our DFT code (101 atoms): 675 s on 16 vCPUs (AMD EPYC)."]}